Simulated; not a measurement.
{"formula": "In2GaF5", "space_group": "C2/c", "property": "orbital make-up of the electronic states", "method": {"name": "r²SCAN+rVV10, with Löwdin's projections of the states", "program": "our DFT code", "known_error": "In our tests on 61 crystals, our DFT code and VASP agreed within 0.05 eV on a centre and 1 point on a share nine times in ten, but another choice of orbitals often changes a share by 10 to 60% of itself, and typically moves a centre by 0.1 eV, or by 0.3 for an early metal's d and 0.7 for a metal's p."}, "notes": ["Our DFT code projects the states on free atoms' orbitals, made orthogonal by Löwdin's method, and our own script averages over energy, so counts and shares are approximate.", "A shell's centre is the mean energy of the middle 80% of its filled states, over all its element's atoms, and its marks are the means around their 10% and 90% points. Its count includes its share of the bonds, so a formally empty shell has one too.", "What a shell has below the lowest energy that is counted, as in the 2s bands of N, O and F, is left out, so its count can be short.", "Energies are from the valence-band top, and states are counted down to −12 eV, or −17 for In 5s and Ga 4s. A shell may have gaps between its marks, so its centre is a mean and needn't be a level. Weight in a distant band can pull a mark far out, and the centre too.", "The shares of the highest filled and the lowest empty state are means over any states that are degenerate with them. Those within 0.3 eV can differ, since a flatter band nearby can outweigh that state.", "The rest of the states lies in shells that aren't named, such as most elements' outer s, or in no orbital, as between the atoms.", "These states are calculated without spin–orbit coupling, which would split In 5p.", "The remaining notes are on the crystal's structure and ground state.", "The gap of a halide in r²SCAN+rVV10 is typically 25 to 35% too narrow, by our tests."], "caution": "The crystal's structure or ground state is in some doubt; see the notes after the results.", "values": {"filled_shells": {"In 5s": {"electrons_per_atom": 1.6, "centre_eV": -1.76, "lower_mark_eV": -6.2, "upper_mark_eV": -0.2}, "In 5p": {"electrons_per_atom": 0.6, "centre_eV": -3.44, "lower_mark_eV": -6.3, "upper_mark_eV": -0.6}, "Ga 4s": {"electrons_per_atom": 0.4, "centre_eV": -8.34, "lower_mark_eV": -8.7, "upper_mark_eV": -5.8}, "Ga 4p": {"electrons_per_atom": 0.6, "centre_eV": -6.2, "lower_mark_eV": -7.3, "upper_mark_eV": -3.5}, "F 2p": {"electrons_per_atom": 5.5, "centre_eV": -4.9, "lower_mark_eV": -7.0, "upper_mark_eV": -3.7}}, "shares_within_0.3_eV_of_the_valence_band_top_percent": {"In 5s": 77, "F 2p": 14, "In 5p": 7, "Ga 4p": 1, "the rest": 1}, "shares_within_0.3_eV_of_the_conduction_band_bottom_percent": {"In 5p": 79, "F 2p": 7, "In 5s": 3, "Ga 4s": 2, "the rest": 9}, "shares_of_the_highest_filled_state_percent": {"In 5s": 80, "F 2p": 14, "In 5p": 4, "Ga 4p": 1, "the rest": 1}, "shares_of_the_lowest_empty_state_percent": {"In 5p": 80, "F 2p": 6, "Ga 4s": 3, "In 5s": 1, "the rest": 11}}, "structure": {"cell": {"a": 17.785, "b": 4.967, "c": 7.229, "beta": 123.61}, "sites": [["In", "8f", 0.1591, 0.5361, 0.5122], ["Ga", "4a", 0, 0, 0], ["F", "4e", 0, 0.8447, 0.25], ["F", "8f", 0.062, 0.3107, 0.1622], ["F", "8f", 0.111, 0.1574, 0.6039]], "relaxed_in": "r²SCAN+rVV10", "starting_structure": "a calculated one from the Alexandria database"}, "ground_state": {"method": "r²SCAN+rVV10", "program": "our DFT code", "energy_above_hull_meV_per_atom": 35, "magnetic_order": "none"}, "notes_on_the_results": {"notes": ["The remaining notes are on the crystal's structure and ground state.", "The crystal's relaxation moved far from the starting structure."]}, "run_times": {"this_property": ["Our DFT code, r²SCAN+rVV10 single point with density of states (16 atoms, 144 k-points, 1,152-point k-mesh for the density of states): 43 s on 16 vCPUs (AMD EPYC)."]}}